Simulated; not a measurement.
{"formula": "CsLiSnTe2", "space_group": "C2/m", "property": "relaxed structure and formation energy", "method": {"name": "r²SCAN+rVV10", "program": "dft"}, "notes": ["A learned potential took the relaxation's first steps, and DFT finished it. No distortion of lower symmetry was looked for, except any that an order of spins or orbitals brings, so the crystal may be unstable against one.", "The values with spin–orbit coupling rest on a further run, with no atom moved. All the others leave it out.", "The hull is built from a list of measured and predicted phases of these elements, in the same method. Most of those were relaxed by a learned potential and then loosely by DFT, which in a few left the potential's cell as it was.", "A label such as Te1 counts that element's sites, in the structure's order.", "The formation energy is relative to bcc Cs, bcc Li, grey Sn and trigonal Te.", "Our list of phases has no other structure of this formula, so none was compared.", "The gap in r²SCAN+rVV10 is typically 20 to 30% too narrow, by our tests."], "values": {"formation_energy_eV_per_atom": -0.838, "energy_above_hull_meV_per_atom": 72, "cohesive_energy_eV_per_atom": 3.01, "band_gap_eV": 1.22, "gap_is_direct": false, "least_direct_gap_eV": 1.24, "density_g_per_cm3": 4.37, "volume_Å3_per_atom": 39.06, "magnetic_order": "none", "formation_energy_with_spin_orbit_eV_per_atom": -0.832, "band_gap_with_spin_orbit_eV": 1.13, "least_direct_gap_with_spin_orbit_eV": 1.13, "dimensions_of_bonding": 3, "is_polar": false, "nearest_neighbours_Å": {"Li–Te": 2.74, "Sn–Te": 2.83, "Cs–Te": 3.77}, "neighbours": {"Cs": "5 Te (2 at 3.77, 1 at 3.82 and 2 at 3.93 Å)", "Li": "4 Te (2 at 2.74, 1 at 2.79 and 1 at 2.81 Å) [LiTe₄ tetrahedron, angles 105 to 113°]", "Sn": "3 Te (1 at 2.83 and 2 at 3.00 Å) [SnTe₃ trigonal pyramid]", "Te1": "1 Li at 2.81 Å, 2 Sn at 3.00 Å and 3 Cs (1 at 3.82 and 2 at 3.93 Å)", "Te2": "3 Li (2 at 2.74 and 1 at 2.79 Å), 1 Sn at 2.83 Å and 2 Cs at 3.77 Å"}, "shortest_distances_of_other_pairs_Å": {"Li–Li": 3.13, "Li–Sn": 3.56}, "lowest_mixture_of_other_formulas": [{"formula": "Cs3SnTe3", "space_group": "C2/c", "share_of_atoms": 0.467, "formation_energy_eV_per_atom": -1.072, "structure_is_from": "the Materials Project"}, {"formula": "Li2Te", "space_group": "Fm-3m", "share_of_atoms": 0.3, "formation_energy_eV_per_atom": -1.178, "structure_is_from": "the Materials Project"}, {"formula": "SnTe", "space_group": "Fm-3m", "share_of_atoms": 0.2, "formation_energy_eV_per_atom": -0.283, "structure_is_from": "the Materials Project"}, {"formula": "Sn", "share_of_atoms": 0.033}], "energy_above_that_mixture_meV_per_atom": 72}, "structure": {"cell": {"a": 16.243, "b": 4.556, "c": 10.565, "beta": 92.59}, "sites": [["Cs", "4i", 0.1438, 0, 0.3072], ["Li", "4i", 0.1995, 0, 0.9306], ["Sn", "4i", 0.4378, 0, 0.2291], ["Te", "4i", 0.1591, 0, 0.6689], ["Te", "4i", 0.3699, 0, 0.9774]], "relaxed_in": "r²SCAN+rVV10", "before_relaxation": {"source": "a calculated one from the Alexandria database", "space_group": "C2/m", "cell": {"a": 16.441, "b": 4.715, "c": 10.698, "beta": 90.71}, "sites": [["Cs", "4i", 0.151, 0, 0.3132], ["Li", "4i", 0.1967, 0, 0.9346], ["Sn", "4i", 0.4392, 0, 0.215], ["Te", "4i", 0.1548, 0, 0.6772], ["Te", "4i", 0.3674, 0, 0.9682]]}}, "notes_on_the_results": {"notes": ["Through its 4 Te, Li shares edges with 2 Li and 2 Sn, and corners with 2 Li (Li–Te–Li 113°) and 1 Sn. Through its 3 Te, Sn shares edges with 2 Li, and corners with 1 Li and 2 Sn (Sn–Te–Sn 99°). That count leaves out Cs.", "The strongest bonds, judged by their lengths, form a three-dimensional network only if contacts that aren't among the listed neighbours are counted too, of which the shortest is Cs–Sn at 4.10 Å.", "No moments survive from a start with parallel spins.", "The band gap is indirect, from a point near k = (1, 0.11, 0) to the zone-boundary point k = (1, 0, 0). At their nearest, the two edges' k-points lie 0.15 Å⁻¹ apart. The least direct gap lies at the zone-boundary point k = (1, 0, 0). Here k is in the reciprocal axes of the conventional cell."], "on_the_method": {"known_error": "On compounds with a large volume per atom in our tests, it missed measured formation enthalpies by 0.06 eV per atom and volumes by 1.7% on average. Its competing phases and elements may have used any of our builds. Put on one zero, their energies agreed within 0.13 meV per atom in nine of ten, but about one magnetic run in fifty ended in another state."}}, "run_times": {"relaxation_and_ground_state": ["The learned potential PET-MAD, first guess at the structure, which DFT may not use (10 atoms): 21 s on 4 vCPUs (AMD EPYC).", "r²SCAN+rVV10 single point, 2 runs (10 atoms): 5 s (25 k-points) and 10 s (30 k-points, spin-polarised) on 4 vCPUs (AMD EPYC).", "r²SCAN+rVV10 relaxation, 2 runs (10 atoms): 11 s (108 k-points, 2 steps) and 18 s (30 k-points, 9 steps) on 16 vCPUs (Intel Xeon).", "r²SCAN+rVV10 single point with band energies (10 atoms, 30 k-points, bands at 64 k-points): 9 s on 16 vCPUs (Intel Xeon).", "r²SCAN+rVV10 single point with band energies (10 atoms, 30 k-points, bands at 19 k-points): 8 s on 4 vCPUs (AMD EPYC).", "r²SCAN+rVV10+SOC single point with band energies (10 atoms, 25 k-points, bands at 11 k-points): 13 s on 16 vCPUs (Intel Xeon).", "Together these used 17 vCPU-minutes."]}}